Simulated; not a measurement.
{"formula": "AgHg2GaS4", "space_group": "I-42m", "property": "point defect", "of": {"defect": "Ga vacancy"}, "method": {"name": "r²SCAN supercell at one k-point, searched from several starting structures in PBEsol, corrected for its size, and set against HSE06's band edges", "program": "VASP 6.6.1, with our DFT code for the band edges and the permittivity, and pydefect 0.10.1 for the correction", "known_error": "This sort of defect wasn't checked systematically, but donors' levels deeper than 0.1 eV were 0.4 eV from measured ones on average, and anion vacancies' 0.6 eV; formation energies were 0.5 eV off for Schottky and Frenkel pairs, nearly all in halides, and a like calculation of neutral oxygen vacancies was 0.8 eV off."}, "notes": ["Charges from +3 to −3 were calculated, in a supercell of 48 atoms whose images lie 10.8 Å apart. There, at one mean-value k-point, away from Γ, VASP relaxed 35 defect structures with PBEsol, and then, with r²SCAN, the best at each charge that the defect held. A relaxation stops, often at its first step in the second functional, once it is predicted to gain under 4 meV more in the first or 8 meV in the second, and that gain is counted. One that runs out of steps may have up to 50 meV left. The size correction (after Kumagai and Oba) uses a static permittivity of 13.5 to 19.1 by axis, from our DFT code's perturbation theory with r²SCAN. That functional gives this crystal a direct gap of only 0.53 eV, so the permittivity is a rough one, from a coarse k-mesh that avoids the points of high symmetry.", "The remaining notes are on the crystal's structure and ground state.", "r²SCAN puts Cu's and Ag's filled d levels too high, so such a compound's gap is typically 0.6 to 1.1 eV too narrow, and can close."], "caution": "Some of these results are doubtful; see the notes after them.", "structure": {"cell": {"a": 5.841, "c": 11.124}, "sites": [["Ag", "2a", 0, 0, 0], ["Hg", "4d", 0, 0.5, 0.25], ["Ga", "2b", 0, 0, 0.5], ["S", "8i", 0.2304, 0.2304, 0.3856]], "relaxed_in": "r²SCAN", "starting_structure": "a calculated one, made by putting other elements into a structure from the Materials Project or the Crystallography Open Database and relaxing it with the learned potential PET-OMat"}, "values": {"host_band_gap_eV": 1.19, "stable_charges": [3, 1, -1, -3], "further_charges_may_be_stable": true, "transition_levels": [{"charges": "+3/+1", "above_valence_band_eV": 0.58, "below_conduction_band_eV": 0.61}, {"charges": "+1/-1", "above_valence_band_eV": 0.81, "below_conduction_band_eV": 0.37}, {"charges": "-1/-3", "above_valence_band_eV": 1.12, "below_conduction_band_eV": 0.07}], "formation_energy_with_fermi_level_at_valence_band_top_eV": {"+3": -0.11, "+2": 0.58, "+1": 1.05, "0": 1.95, "-1": 2.68, "-2": 3.82, "-3": 4.92}, "formation_energy_with_fermi_level_in_mid_gap_eV": 1.64, "growth_for_these_energies": {"favours_the_defect": "most", "chemical_potentials_from_elements_at_0_K_eV": {"Ga": -2.29}, "in_equilibrium_with": ["the phases into which the crystal would decompose, in its place", "solid AgGaS₂ from the Materials Project", "solid AgS₂ (structure by analogy)"]}, "opposite_growth": {"chemical_potentials_from_elements_at_0_K_eV": {"Ga": -1.41}, "in_equilibrium_with": ["the phases into which the crystal would decompose, in its place", "elemental Hg", "solid HgS from the Materials Project", "solid HgGa₂S₄ from the Materials Project"], "adds_to_formation_energy_eV": 0.89}, "capture_of_a_carrier": {"charge_before": 2, "captures": "hole", "zero_phonon_line_eV": 0.7, "relaxation_energy_eV": 0.69, "mean_phonon_energy_meV": null, "huang_rhys_factor": null, "classical_barrier_to_nonradiative_capture_eV": null, "emission_peak_if_radiative_eV": null, "emission_width_at_300_K_eV": null}}, "ground_state": {"method": "r²SCAN", "program": "our DFT code", "energy_above_hull_meV_per_atom": 18, "magnetic_order": "none"}, "notes_on_the_results": {"notes": ["Aligned by the mean electrostatic potential, HSE06's valence-band top lies 0.43 eV below r²SCAN's, and its conduction-band bottom 0.24 eV above r²SCAN's, whose gap is 0.52 eV with the supercell's settings. These values leave out spin–orbit coupling, which hardly changes the ground state's gap. Unless it is said below, a deep level stays put while those edges move, so its depth changes by that edge's shift.", "The level (+3/+1) takes more than one electron at once (negative U), and there the charge +2 lies 0.12 eV higher. The level (+1/−1) takes more than one electron at once, but there the charge 0 lies 0.09 eV higher, so near that a negative U isn't shown. The level (−1/−3) takes more than one electron at once, but there the charge −2 lies 0.02 eV higher, so near that a negative U isn't shown.", "At a charge of −3, its 4 nearest S (at first 2.29 Å away) move about 0.15 Å inwards. At a charge of −1, its 4 nearest S (at first 2.29 Å away) move by 0.1 to 0.5 Å inwards, and two S have formed a bond of 2.06 Å. At a charge of +1, one S atom nearby moves 2.1 Å, into the empty site, and then has 2 S at 2.07 to 2.10 Å. At a charge of +3, one S atom nearby moves 2.0 Å, into the empty site, and then has 2 S at 1.98 to 2.11 Å, while one other S atom moves 1.8 Å towards the site, and 4 atoms have between them formed 3 S–S bonds of 1.98 to 2.12 Å.", "These energies put the crystal 18 meV per atom above its competing phases of other formulas, which is within the functional's error, so it is taken as level with them, which narrows the chemical potentials' range or fixes them.", "At a charge of +2 the defect can capture a hole from the valence-band top, which frees 0.70 eV. The atoms then rearrange, by 17.4 amu^½ Å in mass-weighted distance, and give 0.69 eV to phonons, so the emission peaks at 0.00 eV. Of that relaxation, 0.20 eV is the correction for the cell's size, mostly for the ions' polarisation beyond it. The motion and its forces are only those within the cell. An atom moves by 1.5 Å or more, so that distance is too long if a like site lies nearer. By the forces that set off that motion, the phonons' mean energy is 17 meV, and so the Huang–Rhys factor is 42. That makes the band 0.25 eV wide at half its height in the cold, and 0.45 eV at 300 K. The two states' parabolas cross 0.00 eV up, which is the classical barrier to capture without light. Any error in HSE06's gap passes into these energies. This capture is at the level (+3/+2), 0.70 eV above the valence-band top and 0.49 eV below the conduction-band bottom. That isn't among the levels above, since the state at a charge of +2 misses being stable by 0.12 eV where it comes nearest. In that state, with one unpaired electron and 61% of the atoms' spin on two S, one S atom nearby moves 2.3 Å, into the empty site, and then has 2 S at 2.03 to 2.08 Å. One pair of parabolas doesn't describe so long a move, so the phonons' energy, the Huang–Rhys factor and the barrier can't be trusted. By these energies so much of what the capture frees goes to phonons that it would hardly give light, so its peak and width are only for information. In our tests in GaN, this method's emission peaks were 0.15 to 0.9 eV too low.", "At a charge of −1 at least one starting structure didn't settle, or rearranged the whole cell, and is left out. At a charge of −1 or above, the vacancy's holes can bond the anions around it in many ways. So further starting structures brought those anions together, or moved one towards the empty site. The most promising new structures, if any, were also relaxed in r²SCAN, and count where it finds them clearly lower. A still lower one isn't ruled out. That near the conduction-band bottom, and at so high a charge, (−1/−3) may not lie in the gap at all, given the error of the correction for the cell's size.", "With the Fermi level at the conduction-band bottom, Hg on Ga's site and a distant vacancy of Hg together cost 0.8 eV less, so there this vacancy may turn into such a pair.", "With the Fermi level less than 0.04 eV above the valence-band top its energy is below zero, so it would form until it had pushed the Fermi level back.", "The level (−1/−3) lies inside r²SCAN's own conduction band, and would leave the gap if it moved with that edge to HSE06's. Only the nearest neighbours are listed, so longer bonds may be left out."]}, "run_times": {"this_property": ["Our DFT code, HSE06 single point with band energies (8 atoms, 75 k-points, bands at 1 k-point): 32 s on 16 vCPUs (AMD EPYC).", "Our DFT code, r²SCAN single point with band energies (8 atoms, 5×5×5 k-mesh, bands at 4 k-points): 8 s on 4 vCPUs (AMD EPYC).", "Our DFT code, r²SCAN DFPT permittivity and Born charges with their ground state (8 atoms, 75 k-points): 8.0 min on 4 vCPUs (AMD EPYC).", "Our DFT code, r²SCAN DFPT Γ-point phonons with their ground state (8 atoms, 75 k-points): 7.8 min on 16 vCPUs (AMD EPYC).", "pydefect, finite-size charge corrections, 41 runs: 2 to 3 s each on 4 vCPUs, summing to 95 s.", "Its runs, timed or not, include those on the perfect crystal, and any on an element, but not those behind its hull of competing phases."]}}